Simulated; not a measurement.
{"formula": "Y2RuPdC", "space_group": "P4/mmm", "property": "Mössbauer parameters", "of": {"nucleus": "99Ru"}, "method": {"name": "r²SCAN", "program": "dft", "known_error": "In our tests its isomer shifts missed 11 measured ones by 0.06 mm/s on average, of a range of 1.9."}, "notes": ["The parameters are for atoms at rest. Velocities are for the γ ray of 89.4 keV. The coupling is eQVzz, for the excited level's tabulated quadrupole moment Q of +231 mb (Stone, IAEA, INDC(NDS)-0833, 2021).", "The isomer shift is against Ru metal, from the density at the nucleus by a straight line that is fitted to the measured shifts of 11 sites. Four of those are complex ions, which we calculated in salts of our own choice. We haven't compared this nucleus's calculated couplings with measured ones."], "structure": {"cell": {"a": 4.944, "c": 3.829}, "sites": [["Y", "2e", 0, 0.5, 0.5], ["Ru", "1a", 0, 0, 0], ["Pd", "1c", 0.5, 0.5, 0], ["C", "1b", 0, 0, 0.5]], "relaxed_in": "r²SCAN", "starting_structure": "a calculated one from the Alexandria database"}, "values": {"sites": {"Ru": {"isomer_shift_mm_per_s": 0.02, "quadrupole_coupling_mm_per_s": -2.33, "Vzz_1e21_V_per_m2": -30.1, "asymmetry": 0, "Vzz_axis": "along c (towards a neighbouring C)"}}}, "ground_state": {"method": "r²SCAN", "program": "dft", "energy_above_hull_meV_per_atom": 42, "magnetic_order": "none"}, "notes_on_the_results": {"notes": ["By Löwdin's projections, Ru's d orbitals hold 7.19 electrons, and dxy + dx²−y² − (dxz + dyz)/2 − dz² is +0.60, with z along the axis of Vzz. These counts move charge from anions to cations, so they compare only between sites with like neighbours, and to about 0.03 electron. A positive imbalance makes Vzz more positive, but uneven p orbitals, which aren't counted, often outweigh it."]}, "run_times": {"this_property": ["r²SCAN single point with electric field gradients, 2 runs (5 atoms): 16 s (1,944 k-points) and 28 s (4,312 k-points) on 4 vCPUs (AMD EPYC).", "r²SCAN single point (5 atoms, 882 k-points): 13 s on 4 vCPUs (AMD EPYC).", "Together these used 3.8 vCPU-minutes."]}}